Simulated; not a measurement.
{"material": "rutile TiO₂ with 2 Sc for Ti and 2 Ta for Ti in 8 formula units, in the lowest arrangement found, stress-free", "wanted": "its energy against competing phases", "series": ["rutile TiO₂ with 2 M for Ti and 2 Ta for Ti in 8 formula units, in the lowest arrangement found, stress-free: M changes", "rutile TiO₂ with 2 Sc for Ti in 8 formula units, made neutral, in the lowest arrangement found, stress-free: what makes it neutral changes", "rutile TiO₂ with 2 Sc for Ti and 2 M for Ti in 8 formula units, in the lowest arrangement found, stress-free: M changes", "rutile TiO₂ with n times 1 Sc for Ti and 1 Ta for Ti, in the lowest arrangement found, stress-free: the share changes"], "method": "Plane-wave PAW DFT in VASP 6.6.1 (a patched build, r10), at 0 K and without spin, in a neutral periodic cell, Ti₄Sc₂Ta₂O₁₆. It has a cutoff of 600 eV, mostly the GW potentials, a correction for Pulay stress, and 16 k-points, moved a quarter of a step off Γ. The learned potential PET-MAD relaxed all 30 distinct arrangements of the added and missing atoms. It then searched for distortions from 204 shaken starts, and PBEsol relaxed its lowest 6 minima and went on from the lowest. The arrangements had two searches, of which the second and longer favoured symmetric ones, and replaced the first only if PBEsol put it 3 meV per formula unit lower. As the cell repeats, its added Sc and Ta atoms form an endless network of sites under 4.7 Å apart. Each functional relaxed the atoms and the lattice itself, and went on downhill wherever a vibration at Γ was unstable, alone or with a strain, whose stiffness was taken from the learned potential. So only distortions with this cell's period were tried. Each other phase has its own search and relaxations, in a cell and on a k-mesh of its own. The α-PbO₂-type cell had no test of its vibrations in DFT. HSE06's energies are for the r²SCAN+rVV10 structures, as PBEsol's on a fine k-mesh plus the hybrid's change from it on a coarse one.", "definitions": "A formula unit is that of the undoped host, TiO₂, with its share of any added or missing atoms. Energies have no zero-point or thermal part, and no surfaces. A cell's framework is the bonds of the cations on Ti's sites, up to 1.3 times each one's mean length. The cell counts as its phase while it keeps most of the ideal framework's bonds, gains few others, and keeps roughly its shape, so it may be tilted, distorted, or rebuilt around a dopant. Coordinations are Hoppe's effective ones.", "known_errors": ["Against measurements, where the first method is judged by marks that were set beforehand.", "The enthalpy from undoped rutile to anatase, brookite and α-PbO₂-type TiO₂, in r²SCAN+rVV10, PBEsol, the LDA and HSE06: 3 changes are off by 169%, 287%, 240% and 305% of their mean size (mark 50%); the sign is right in 0, 0, 0 and 0 of 3 (mark 100%). That misses.", "Every method here puts undoped anatase, brookite and α-PbO₂-type TiO₂ below rutile, though all three are measured to lie above it.", "In four cases, finer k-meshes moved these energies by up to 1.5 meV per formula unit (6% of that difference), and HSE06's by up to 4 meV (1% of that one).", "A doped cell is one arrangement, and not an average over them. So the arrangement, and the cell's shape, can decide the sign of a change, and of a trend with the share.", "The learned potential slightly favours polar forms. Of the first 135 cells that were searched again from another seed, two ended lower, by 1 and 4 meV per formula unit. "], "the anatase phase's energy over the rutile one's, in meV per formula unit": {"r²SCAN+rVV10": 9.9, "PBEsol": -53.8, "LDA": -25.8, "HSE06": -81.3, "methods_agree_on_the_sign": "no"}, "the α-PbO₂-type phase's energy over the rutile one's, in meV per formula unit": {"r²SCAN+rVV10": -69.4, "PBEsol": -59.9, "LDA": -69.3, "HSE06": -53.3, "methods_agree_on_the_sign": "yes"}, "changes": {"from": "rutile TiO₂, stress-free", "the anatase phase's energy over the rutile one's, in meV per formula unit": {"r²SCAN+rVV10": 14.2, "PBEsol": 9.0, "LDA": 8.8, "HSE06": 10.0, "methods_agree_on_the_sign": "yes"}, "the α-PbO₂-type phase's energy over the rutile one's, in meV per formula unit": {"r²SCAN+rVV10": -42.8, "PBEsol": -37.5, "LDA": -40.8, "HSE06": -47.1, "methods_agree_on_the_sign": "yes"}}, "each_phase_in_r²SCAN+rVV10": {"rutile": {"space_group": "Imma", "a_b_c_A": [4.664, 4.664, 3.053], "volume_per_formula_unit_A3": 33.2, "mean_bond_A_and_coordination": {"Ti": [1.958, 5.7], "Sc": [2.084, 6.0], "Ta": [1.972, 5.8]}, "framework's_bonds": {"ideal": 48, "lost": 0, "new": 0}, "largest_shift_from_an_ideal_site_A": 0.13, "HSE06_gap_eV": 3.76}, "anatase": {"space_group": "P-1", "a_b_c_A": [3.851, 3.852, 9.864], "volume_per_formula_unit_A3": 36.58, "mean_bond_A_and_coordination": {"Ti": [1.956, 5.9], "Sc": [2.067, 5.9], "Ta": [1.969, 5.8]}, "framework's_bonds": {"ideal": 48, "lost": 0, "new": 0}, "largest_shift_from_an_ideal_site_A": 0.17, "HSE06_gap_eV": 3.76}, "α-PbO₂-type": {"space_group": "P-1", "a_b_c_A": [4.659, 5.584, 4.999], "volume_per_formula_unit_A3": 32.51, "mean_bond_A_and_coordination": {"Sc": [2.103, 5.9], "Ta": [1.971, 5.6], "Ti": [1.938, 5.4]}, "framework's_bonds": {"ideal": 48, "lost": 0, "new": 0}, "largest_shift_from_an_ideal_site_A": 0.21, "HSE06_gap_eV": 4.64}}, "run_times": ["a search with the learned potential PET-MAD, 3 runs (24 atoms): 80 to 152 s each on 16 vCPUs (AMD EPYC).", "a search with the learned potential PET-MAD, 3 runs (24 atoms): 144 to 190 s each on 32 vCPUs (AMD EPYC).", "PBEsol relaxation in VASP, 21 runs (24 atoms): 76 to 533 s each on 16 vCPUs (AMD EPYC, Intel Xeon).", "PBEsol forces on displaced atoms in VASP, 7 runs (24 atoms): 942 to 1,820 s each on 16 vCPUs (AMD EPYC).", "r²SCAN+rVV10 relaxation in VASP, 6 runs (24 atoms): 533 to 1,607 s each on 16 vCPUs (AMD EPYC, Intel Xeon).", "PBEsol permittivity and Born charges by perturbation theory in VASP, 3 runs (24 atoms): 728 to 1,903 s each on 16 vCPUs (AMD EPYC).", "r²SCAN+rVV10 forces on displaced atoms in VASP, 9 runs (24 atoms): 465 to 1,372 s each on 16 vCPUs (AMD EPYC, Intel Xeon).", "r²SCAN+rVV10 relaxation under constant forces in VASP, 3 runs (24 atoms): 1,322 to 1,879 s each on 16 vCPUs (AMD EPYC, Intel Xeon).", "r²SCAN+rVV10 levels on a fine mesh in VASP (24 atoms): 594 s on 16 vCPUs (AMD EPYC).", "PBEsol relaxation under constant forces in VASP, 2 runs (24 atoms): 516 to 821 s each on 16 vCPUs (AMD EPYC).", "PBEsol levels on a fine mesh in VASP, 4 runs (24 atoms): 232 to 398 s each on 16 vCPUs (AMD EPYC, Intel Xeon).", "LDA relaxation in VASP, 3 runs (24 atoms): 119 to 623 s each on 16 vCPUs (AMD EPYC, Intel Xeon).", "LDA forces on displaced atoms in VASP, 5 runs (24 atoms): 122 to 1,191 s each on 16 vCPUs (AMD EPYC, Intel Xeon).", "LDA permittivity and Born charges by perturbation theory in VASP (24 atoms): 1,057 s on 16 vCPUs (AMD EPYC).", "LDA relaxation under constant forces in VASP (24 atoms): 482 s on 16 vCPUs (AMD EPYC).", "LDA levels on a fine mesh in VASP (24 atoms): 435 s on 16 vCPUs (AMD EPYC).", "HSE06 single point in VASP, 3 runs (24 atoms): 805 to 2,399 s each on 32 vCPUs (AMD EPYC, Intel Xeon).", "dielectric-dependent hybrid single point in VASP (24 atoms): 721 s on 32 vCPUs (Intel Xeon)."]}